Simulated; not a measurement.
{"formula": "IrSF", "space_group": "R3m", "property": "lattice thermal conductivity", "of": {"temperature_K": 600}, "method": {"name": "the phonons' Boltzmann equation with three-phonon, four-phonon and isotope scattering, and wave-like tunnelling between branches, on forces from r²SCAN+rVV10", "program": "The DFT code, phono3py 4.13 and FourPhonon 1.3, with our own scripts for the force constants", "known_error": "In our test of r²SCAN+rVV10 near 300 K on 14 crystals of layers or chains, and none of molecules, it was typically a factor of 1.4 from the measured value, and mostly too high."}, "notes": ["The conductivity is a mean over directions, for the perfect lattice as it is at 0 K, whether or not that survives to this temperature.", "The force constants were fitted to the forces in 128 randomly displaced supercells, with Born charges found by perturbation theory with r²SCAN.", "Across weak bonds the value is the least sure: in three layered crystals, other random supercells moved it by 11 to 24%, and the ratio of the best direction to the worst by up to 37%.", "The strongest bonds set the cubic forces' share, which says little of a loosely held atom.", "The carriers' medians are weighted by the heat that each mode carries, and that of the free path needn't be the product of the other two. These medians follow whichever modes still carry the heat, so more scattering can raise them.", "The carriers' speed along a direction is only its part that way, and the figures that name no direction are of the mean.", "Branches are counted from the lowest at each wavevector.", "The phonons' mesh has 5,415 wavevectors, and a listed mode's share of the heat is that of all its equivalent wavevectors together. The modes nearest Γ also stand for the longer waves that the mesh misses, so their shares, and those of the lowest frequencies, depend on the mesh.", "Tunnelling between branches is in the conductivity, and is left out of the shares of the heat and of the medians.", "The grains' walls are taken to scatter every phonon. The values by axis within one grain include tunnelling.", "The crystal is taken as perfectly ordered, and any mixing of its elements on one kind of site, as in a solid solution, would usually lower the conductivity, and greatly if their masses differ widely.", "Wavevectors q are in the reciprocal axes of the conventional cell.", "The values leave out spin–orbit coupling.", "The remaining notes are on the crystal's structure and ground state.", "In our tests on compounds of Rh, Ir, Pd, Pt or Au with oxygen or a halogen, the gap in r²SCAN+rVV10 was typically 30 to 50% narrower than HSE06's, which may itself be too wide.", "With spin–orbit coupling a gap in r²SCAN+rVV10 is usually too narrow, so it needn't be nearer the real one than the gap without."], "caution": "Some of these results are doubtful; see the notes after them.", "values": {"conductivity_W_per_m_K": 14, "conductivity_by_axis_W_per_m_K": {"a": 20, "b": 20, "c": 1.2}, "isotopically_pure_conductivity_W_per_m_K": 14, "conductivity_in_100_nm_grains_W_per_m_K": 8.5, "conductivity_by_axis_within_one_100_nm_grain_W_per_m_K": {"a": 12, "b": 12, "c": 0.69}, "frequency_below_which_heat_is_carried_in_100_nm_grains_cm-1": {"50%": 77, "90%": 137}, "percent_of_heat_by_the_lowest_three_branches_in_100_nm_grains": 96, "lattice_thermal_diffusivity_mm2_per_s": 5.4, "isochoric_heat_capacity_MJ_per_m3_K": 2.53, "heat_carriers": {"median_free_path_nm": 40, "median_speed_km_per_s": 2.9, "median_lifetime_ps": 13, "percent_of_heat_capacity_that_carries_half_the_heat": 2.6}, "heat_carriers_along_the_best_direction": {"median_speed_km_per_s": 2.5, "median_lifetime_ps": 12, "percent_of_heat_capacity_that_carries_half_the_heat": 1.6}, "heat_carriers_along_the_worst_direction": {"median_speed_km_per_s": 0.97, "median_lifetime_ps": 26, "percent_of_heat_capacity_that_carries_half_the_heat": 0.32}, "frequency_below_which_heat_is_carried_cm-1": {"50%": 60, "90%": 126}, "percent_of_heat_by_frequency_cm-1": {"0 to 20": 6, "20 to 40": 26, "40 to 60": 19, "60 to 80": 16, "80 to 100": 11, "100 to 120": 11, "120 to 140": 7, "140 to 160": 2, "over 160": 4}, "percent_of_heat_by_branch": {"1": 21, "2": 36, "3": 40, "4": 0, "5": 1, "6": 0, "7 to 9": 2}, "modes_that_carry_the_most_heat": [{"branch": 3, "at": "q = (1/19, 0, 0)", "equivalent_wavevectors": 6, "frequency_cm-1": 29, "speed_km_per_s": 4.8, "lifetime_ps": 120, "percent_of_heat": 4.5}, {"branch": 3, "at": "q = (0, 1/19, 1/5)", "equivalent_wavevectors": 6, "frequency_cm-1": 29, "speed_km_per_s": 4.4, "lifetime_ps": 130, "percent_of_heat": 3.2}, {"branch": 3, "at": "q = (1/19, 0, 1/5)", "equivalent_wavevectors": 6, "frequency_cm-1": 34, "speed_km_per_s": 4.6, "lifetime_ps": 83, "percent_of_heat": 2.3}, {"branch": 2, "at": "q = (1/19, 0, 0)", "equivalent_wavevectors": 6, "frequency_cm-1": 16, "speed_km_per_s": 2.7, "lifetime_ps": 140, "percent_of_heat": 1.7}, {"branch": 2, "at": "q = (1/19, 0, 1/5)", "equivalent_wavevectors": 6, "frequency_cm-1": 17, "speed_km_per_s": 2.6, "lifetime_ps": 170, "percent_of_heat": 1.5}, {"branch": 3, "at": "q = (1/19, 1/19, 1/5)", "equivalent_wavevectors": 12, "frequency_cm-1": 50, "speed_km_per_s": 4.6, "lifetime_ps": 31, "percent_of_heat": 1.4}, {"branch": 2, "at": "q = (1/19, 1/19, 1/5)", "equivalent_wavevectors": 12, "frequency_cm-1": 32, "speed_km_per_s": 2.9, "lifetime_ps": 65, "percent_of_heat": 1.1}, {"branch": 3, "at": "q = (1/19, 0, 2/5)", "equivalent_wavevectors": 6, "frequency_cm-1": 38, "speed_km_per_s": 4.5, "lifetime_ps": 54, "percent_of_heat": 1.1}], "heat_capacity_weighted_anharmonic_linewidth_percent_of_frequency": 3.4, "that_linewidth_without_four_phonon_scattering_percent": 1.4, "cubic_forces_at_classical_thermal_displacements_percent_of_harmonic": 20, "four_phonon_percent_of_heat_carrying_phonons_scattering": 12, "tunnelling_percent_of_conductivity": 1}, "structure": {"cell": {"a": 3.341, "c": 14.657}, "sites": [["Ir", "3a", 0, 0, 0], ["S", "3a", 0, 0, 0.2557], ["F", "3a", 0, 0, 0.7481]], "relaxed_in": "r²SCAN+rVV10", "starting_structure": "a calculated one from the Alexandria database"}, "ground_state": {"method": "r²SCAN+rVV10", "program": "dft", "energy_above_hull_meV_per_atom": 31, "magnetic_order": "none"}, "notes_on_the_results": {"notes": ["The conductivity would be 20% higher without four-phonon scattering, and 13% lower in the relaxation-time approximation.", "Our own correction for the longest sound waves, which phono3py's mesh samples poorly, gives 7% of the conductivity.", "By the fitted force constants, the lowest optical mode at Γ is 238 cm⁻¹, moving the atoms mostly perpendicular to c, with 91% of its kinetic energy on F; and the lowest mode of the waves that double the cell, at q = (0, 0, 3/2), is 26 cm⁻¹, moving the atoms mostly perpendicular to c, with 80% of its kinetic energy on Ir and 13% on S. Under 40 cm⁻¹ the fit can be off by tens of cm⁻¹, and can hide a weak instability. A mode can be low because its atoms are heavy, so these shares needn't show which atom is held most loosely.", "A separate calculation of its harmonic spectrum, by frozen waves, found no imaginary mode at its own wavevectors."]}, "run_times": {"this_property": ["Drawing of randomly displaced supercells: 2 s on 4 vCPUs (AMD EPYC).", "r²SCAN+rVV10 single point, 30 runs: from 7 s (30 atoms, 18 k-points) to 14 s (30 atoms, 36 k-points) on 16 vCPUs (AMD EPYC), summing to 4.5 min.", "r²SCAN+rVV10 single point, 102 runs: from 8 s (18 atoms, 20 k-points) to 21 s (27 atoms, 16 k-points) on 4 vCPUs (AMD EPYC), summing to 25 min.", "r²SCAN DFPT permittivity and Born charges with their ground state (3 atoms, 320 k-points, further k-points of its own for the field's response): 12 s on 4 vCPUs (AMD EPYC).", "phono3py and FourPhonon, phonon Boltzmann transport with three-phonon scattering and randomly sampled four-phonon processes, after a fit of force constants to given forces (3 atoms, 5,415 three-phonon q-points): 4.4 min on 16 vCPUs (AMD EPYC).", "Together these used 4.1 vCPU-hours."]}}